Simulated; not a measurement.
{"formula": "NaBaP3O9", "space_group": "P2_12_12_1", "property": "point defect", "of": {"defect": "F on O's site", "site": ["O", "4a", 0.0106, 0.0611, 0.9275]}, "method": {"name": "r²SCAN supercell at one k-point, searched from several starting structures in PBEsol, corrected for its size, and set against HSE06's band edges", "program": "VASP 6.6.1, with our DFT code for the band edges and the permittivity, and pydefect 0.10.1 for the correction"}, "notes": ["The remaining notes are on the crystal's structure and ground state.", "The gap in r²SCAN is typically 20 to 30% too narrow, by our tests."], "caution": "Some of these results are doubtful; see the notes after them.", "structure": {"cell": {"a": 5.773, "b": 11.09, "c": 12.32}, "sites": [["Na", "4a", 0.102, 0.0245, 0.3647], ["Ba", "4a", 0.0965, 0.3925, 0.4176], ["P", "4a", 0.09, 0.2996, 0.6854], ["P", "4a", 0.1022, 0.6512, 0.6438], ["P", "4a", 0.115, 0.9121, 0.6292], ["O", "4a", 0.0106, 0.0611, 0.9275], ["O", "4a", 0.0218, 0.999, 0.5481], ["O", "4a", 0.0846, 0.1805, 0.7593], ["O", "4a", 0.0816, 0.4028, 0.7766], ["O", "4a", 0.1062, 0.7785, 0.58], ["O", "4a", 0.1224, 0.8038, 0.8846], ["O", "4a", 0.1576, 0.062, 0.1807], ["O", "4a", 0.169, 0.3741, 0.1943], ["O", "4a", 0.1845, 0.6931, 0.1271]], "relaxed_in": "r²SCAN", "starting_structure": "a measured one from the Crystallography Open Database"}, "values": {"host_band_gap_eV": 7.45, "stable_charges": [1, -1], "transition_levels": [{"charges": "+1/-1", "above_valence_band_eV": 4.61, "below_conduction_band_eV": 2.85}], "formation_energy_with_fermi_level_at_valence_band_top_eV": {"+1": -2.84, "0": 2.46, "-1": 6.37}, "formation_energy_with_fermi_level_in_mid_gap_eV": 0.88, "growth_for_these_energies": {"favours_the_defect": "most", "chemical_potentials_from_elements_at_0_K_eV": {"F": -3.48, "O": -3.13}, "in_equilibrium_with": ["elemental P", "solid BaP₂O₆ from the Materials Project", "solid BaPO₃F from the Materials Project", "solid NaPO₂F₂ from OQMD"]}}, "ground_state": {"method": "r²SCAN", "program": "our DFT code", "energy_above_hull_meV_per_atom": 0, "magnetic_order": "none"}, "notes_on_the_results": {"notes": ["Charges from +1 to −1 were calculated, in a supercell of 112 atoms whose images lie 11.5 Å apart. There, at one mean-value k-point, away from Γ, VASP relaxed 13 defect structures with PBEsol, and then, with r²SCAN, the best at each charge that the defect held. A relaxation stops, often at its first step in the second functional, once it is predicted to gain under 4 meV more in the first or 8 meV in the second, and that gain is counted. One that runs out of steps may have up to 50 meV left. The size correction (after Kumagai and Oba) uses a static permittivity of 5.9 to 6.4 by axis. Of three sites it is on the one that is lowest at a charge of +1, by 0.28 and 0.32 eV in PBEsol. Its other charges were started only there, and on another site its levels may differ. Of the nine sites that O has, only three were calculated.", "Aligned by the mean electrostatic potential, HSE06's valence-band top lies 0.85 eV below r²SCAN's, and its conduction-band bottom 0.31 eV above r²SCAN's, whose gap is 6.29 eV with the supercell's settings. Unless it is said below, a deep level stays put while those edges move, so its depth changes by that edge's shift.", "The level (+1/−1) takes more than one electron at once (negative U), and there the charge 0 lies 0.69 eV higher.", "At a charge of +1, it has 1 P at 1.55 Å, where O had 1 P at 1.48 Å. At a charge of −1, it has 1 P at 1.79 Å and 1 Na at 2.34 Å, where O had 1 P at 1.48 Å (of which 1 P is now 2.79 Å away), and lies 1.4 Å off the site.", "F₂ and O₂ are taken as no richer than at 1000 K and 1 bar, and all else is at 0 K. With the Fermi level less than 2.84 eV above the valence-band top, or less than 1.08 eV below the conduction-band bottom, its energy is below zero, so it would form until it had pushed the Fermi level back.", "Only the nearest neighbours are listed, so longer bonds may be left out. HSE06 often makes so wide a gap too narrow, by a few tenths of an eV or, in the widest, by over 2 eV, so levels may lie further from one edge or both than is given, and one just inside the true gap may be missed. The edges' error also passes into the formation energies of charged states, and of those with a shallow or localised carrier."], "on_the_method": {"known_error": "Twenty donors' levels were 0.15 eV from measured ones on average, but the seven deeper than 0.1 eV were 0.4 off and the worst 1.4; formation energies were 0.5 eV off for Schottky and Frenkel pairs, nearly all in halides, and a like calculation of neutral oxygen vacancies was 0.8 eV off."}}, "run_times": {"this_property": ["Our DFT code, r²SCAN single point (56 atoms, 12 k-points): 51 s on 4 vCPUs (AMD EPYC).", "Our DFT code, HSE06 single point with band energies (56 atoms, 8 k-points, bands at 2 k-points): 4.3 min on 32 vCPUs (AMD EPYC).", "Our DFT code, r²SCAN single point with band energies (56 atoms, 45 k-points, bands at 4 k-points): 24 s on 16 vCPUs (AMD EPYC).", "Our DFT code, r²SCAN DFPT Γ-point phonons, permittivity and Born charges with their ground state (56 atoms, 12 k-points, further k-points of its own for the field's response): 4.7 min on 16 vCPUs (AMD EPYC).", "pydefect, finite-size charge corrections, 12 runs: 2 to 3 s each on 4 vCPUs (AMD EPYC), summing to 31 s.", "Its runs, timed or not, include those on the perfect crystal, and any on an element, but not those behind its hull of competing phases."]}}